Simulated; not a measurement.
{"formula": "Rb3AuHCl", "space_group": "P2_1/m", "property": "band gap", "method": {"name": "HSE06, without phonons or spin–orbit coupling, but for the values that name the coupling", "program": "dft", "known_error": "In our tests on 150 semiconductors to which it gave 1 to 4 eV, HSE06 missed the measured gap by 0.3 eV on average, and was up to about 1 eV too narrow in ionic ones."}, "notes": ["HSE06's band edges were sought on its k-mesh, at points where the ground state's bands lie at or near their edges, and where its own levels pointed to a narrower gap. So a place that symmetry doesn't fix is usually taken from those bands, and is only rough.", "The change that spin–orbit coupling makes to the gap is from HSE06 made self-consistent with it.", "In our tests on 16 gaps under 4 eV, HSE06 with the coupling was 0.2 eV narrower than measured on average, and it can be 1 eV narrower in an ionic crystal.", "Coordinates of k are in the reciprocal axes of the conventional cell."], "values": {"band_gap_eV": 3.18, "gap_type": "indirect", "valence_top_at": "near k = (0.42, 0.44, −0.11)", "conduction_bottom_at": "Γ", "least_direct_gap_eV": 3.27, "least_direct_gap_at": "near k = (0.49, 0.49, −0.02)", "band_gap_with_spin_orbit_eV": 3.13, "least_direct_gap_with_spin_orbit_eV": 3.18}, "structure": {"cell": {"a": 7.912, "b": 4.504, "c": 11.734, "beta": 102.14}, "sites": [["Rb", "2e", 0.0433, 0.25, 0.1706], ["Rb", "2e", 0.2193, 0.25, 0.5185], ["Rb", "2e", 0.5632, 0.25, 0.174], ["Au", "2e", 0.6491, 0.25, 0.6784], ["H", "2e", 0.8724, 0.25, 0.3596], ["Cl", "2e", 0.2372, 0.25, 0.9508]], "relaxed_in": "r²SCAN+rVV10", "starting_structure": "a calculated one from the Alexandria database"}, "ground_state": {"method": "r²SCAN+rVV10", "program": "dft", "energy_above_hull_meV_per_atom": 59, "band_gap_eV": 2.52, "band_gap_with_spin_orbit_eV": 2.46, "magnetic_order": "none"}, "run_times": {"this_property": ["HSE06 single point with band energies, 2 runs (12 atoms): 17 s (12 k-points, bands at 2 k-points) and 25 s (30 k-points, bands at 8 k-points) on 16 vCPUs (Intel Xeon).", "HSE06+SOC single point with band energies (12 atoms, 12 k-points, bands at 2 k-points): 89 s on 16 vCPUs (Intel Xeon).", "Together these used 35 vCPU-minutes."]}}